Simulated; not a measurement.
{"formula": "Bi2Sn5S8", "space_group": "P-3m1", "property": "optical response and colour of a metal", "method": {"name": "r²SCAN+rVV10", "program": "dft", "known_error": "In our tests on 21 metals, its reflectance near 633 nm missed the measured one by 4 percentage points in the median, but by 19 to 28 in copper, TiN and AuAl₂, and in an earlier test by 38 in VN."}, "notes": ["The spectrum is that of independent particles, without local fields or spin–orbit coupling. The free electrons' damping isn't calculated, but taken as 0.1 eV. The transitions between bands are smeared by 0.1 eV, and their lifetimes, which would smooth peaks and dips, are left out.", "A reflectance is a flat surface's at normal incidence, and the colour is that of its mirror reflection in daylight. They and ε are means over polarisations. The film is free-standing and has that mean ε, and the sunlight is AM1.5G. The sphere is far smaller than the wavelength, and a value for a range is a mean over photon energy.", "Local fields would change ε most for light polarised perpendicular to its layers."], "caution": "Some of these results are doubtful; see the notes after them.", "values": {"unscreened_plasma_energy_of_free_electrons_eV": null, "polarisation_of_plasmon_and_onset": "none, as they are those of the mean ε", "lowest_plasmon_eV": null, "interband_onset_eV": null, "reflectance_percent": {"450 nm": 57, "550 nm": 50, "633 nm": 50, "650 nm": 49}, "permittivity_at_633_nm": {"ε1": 21, "ε2": 20}, "interband_ε2": {"0.5 eV": 5.7, "0.75 eV": 8.5, "1 eV": 10, "1.25 eV": 12, "1.5 eV": 15, "2 eV": 21, "3 eV": 24, "5 eV": 6.8}, "colour_CIELAB": {"L*": 77, "a*": 1, "b*": -5, "C*": 5}, "sunlight_absorbed_by_an_opaque_piece_percent": 50, "daylight_through_a_10_nm_film_percent": 18, "width_of_hyperbolic_range_eV": 0.0, "absorption_of_a_small_sphere_in_water_um2_per_um3": {"400 to 700 nm": 7.7, "700 to 1350 nm": 2.2}, "mean_interband_ε2_from_800_to_2500_nm": 11}, "structure": {"cell": {"a": 4.063, "c": 26.067}, "sites": [["Bi", "2c", 0, 0, 0.3942], ["Sn", "1a", 0, 0, 0], ["Sn", "2d", "1/3", "2/3", 0.1293], ["Sn", "2d", "1/3", "2/3", 0.741], ["S", "2c", 0, 0, 0.1935], ["S", "2d", "1/3", "2/3", 0.3223], ["S", "2d", "1/3", "2/3", 0.5524], ["S", "2d", "1/3", "2/3", 0.9355]], "relaxed_in": "r²SCAN+rVV10", "starting_structure": "a calculated one, made by putting other elements into a structure from the Materials Project or the Crystallography Open Database and relaxing it with the learned potential PET-OMat"}, "ground_state": {"method": "r²SCAN+rVV10", "program": "dft", "energy_above_hull_meV_per_atom": 72, "magnetic_order": "none"}, "notes_on_the_results": {"notes": ["In this method it is a semimetal, whose few free carriers depend on how the Fermi level is smeared. Their plasma energy comes out under 0.1 eV, which is too rough to count as a value, and the plasmon gets none either.", "Up to 8 eV, the mean ε₂ of the transitions between bands has a local peak of 28 at 2.7 eV. It is already over 1 at 0.3 eV, the lowest energy that is looked at, so no onset is given.", "The absorption of a small sphere of it in water has no strong, clear peak between 0.5 and 5 eV, but rises to 73 μm² per μm³ by 5 eV. The sphere's plasmon needs ε₁ near −3.5 and a small ε₂.", "The remaining notes are on the crystal's structure and ground state.", "The ground state's bands, in r²SCAN+rVV10, touch or overlap only slightly, and that functional can close a real gap.", "Spin–orbit coupling takes the ground state's density of states at the Fermi level from 0.01 to 0.06 per eV per atom."]}, "run_times": {"this_property": ["r²SCAN+rVV10 single point with independent-particle optics (15 atoms, 225 k-points, 103 empty bands): 2.9 min on 16 vCPUs (AMD EPYC)."]}}